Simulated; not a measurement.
{"formula": "Ba3Er2Cu2PtO10", "space_group": "C2/m", "property": "refractive index and optical absorption", "method": {"name": "r²SCAN by independent particles, moved to HSE06's gap, without excitons, local fields, phonons or spin–orbit coupling", "program": "our DFT code", "known_error": "We have no test on magnets or with 4f electrons held in the core, and in our tests on 54 other crystals with direct gaps over 1.2 eV, it missed the refractive index measured below the gap by 3% on average."}, "notes": ["The shift exceeds the gap that it corrects, so the strength of the absorption near the edge is uncertain. Where that absorption is strong, the index is uncertain too, even at long wavelengths. In a magnet one shift for all transitions is crude, and those within an ion's own shell, which colour many such crystals, are missing. If p, d or f levels of Pt form a band edge, spin–orbit coupling mixes them, which can brighten a weak or forbidden transition, though not one that parity forbids. The 4f electrons of Er are held in the core, so every transition from or to them is missing, and the real crystal can absorb light below these onsets.", "The onsets share the error of HSE06's gap. In our tests on nine magnetic oxides of copper, HSE06's gap was always wider than the measured one, by 1.4 eV on average.", "The remaining notes are on the crystal's structure and ground state.", "Er is calculated as trivalent, with its 4f electrons held in the core, so their moment and levels are left out. Its PAW file is pslibrary's, regenerated with an added f projector that was set by agreement with VASP.", "The ground state's values with spin–orbit coupling are our DFT code's without it, plus the changes that VASP finds in r²SCAN, since our DFT code can't add it with our PAW files that hold 4f electrons in the core.", "r²SCAN can choose the wrong magnetic order, or give one to a crystal that really has none."], "caution": "The crystal's structure or ground state is in some doubt; see the notes after the results.", "structure": {"cell": {"a": 12.417, "b": 5.8, "c": 7.363, "beta": 105.68}, "sites": [["Ba", "2a", 0, 0, 0], ["Ba", "4i", 0.1528, 0, 0.5397], ["Er", "4i", 0.3107, 0, 0.1255], ["Cu", "4i", 0.4104, 0, 0.8004], ["Pt", "2d", 0, 0.5, 0.5], ["O", "4i", 0.3326, 0, 0.4491], ["O", "8j", 0.0183, 0.281, 0.7206], ["O", "8j", 0.184, 0.2714, 0.1262]], "relaxed_in": "r²SCAN", "starting_structure": "a calculated one from the Materials Project"}, "values": {"refractive_index_at_long_wavelengths": 2.06, "electronic_permittivity": 4.24, "refractive_index_at_589_nm": 2.11, "refractive_index_at_589_nm_by_polarisation": {"at 45° from c": 2.06, "along b": 2.07, "at 30° from a": 2.2}, "birefringence_at_long_wavelengths": 0.119, "birefringence_at_589_nm": 0.146, "abbe_number": 27, "onset_of_direct_absorption_at_1_per_μm_eV": 3.51, "onset_above_band_gap_eV": 0.05, "onset_of_direct_absorption_at_10_per_μm_eV": 3.53, "direct_absorption_at_589_nm_per_μm": 0, "efficiency_of_an_ideal_solar_cell_0.5_μm_thick_by_direct_absorption_percent": 1.1}, "ground_state": {"method": "r²SCAN", "program": "our DFT code", "energy_above_hull_meV_per_atom": 0, "magnetic_order_without_4f_moments": "antiferromagnetic"}, "notes_on_the_results": {"notes": ["Every transition is moved up by 1.93 eV, which makes the least direct gap 3.51 eV, as in HSE06. The band gap in HSE06 is 3.46 eV, and without phonons nothing is absorbed between the two.", "The transition across r²SCAN's least direct gap, at Γ, is weak: its Kane energy 2|p|²/m is 0.09 eV, as a mean over polarisations. No transition at that point up to 3.0 eV higher has a mean Kane energy of 1 eV. But absorption is strong just above that gap, so the transition across the least direct gap doesn't describe the edge.", "The polarisations' onsets lie close together: their spread, from where one reaches 1 per μm to where all do, is 0.02 eV.", "Up to 11 eV, the mean ε₂, smoothed, has peaks of 1.2 at 5.1 eV, 4.8 at 7.0 eV and 4.8 at 8.5 eV.", "The remaining notes are on the crystal's structure and ground state.", "Without a U, the gap in r²SCAN of a compound with moments on an open d shell can be several times too narrow."]}, "run_times": {"this_property": ["Our DFT code, HSE06 single point with band energies (18 atoms, 30 k-points, bands at 6 k-points, spin-polarised): 6.2 min on 16 vCPUs (AMD EPYC).", "Our DFT code, r²SCAN single point with independent-particle optics, 2 runs (18 atoms, 180 k-points, spin-polarised): 78 s (1 k-point for the optics, 57 empty bands) and 21 min (85 empty bands) on 16 vCPUs (AMD EPYC).", "Together these used 7.5 vCPU-hours."]}}